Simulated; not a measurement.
{"formula": "Sc2RuGe", "space_group": "P4/mmm", "property": "plasma frequency and Fermi velocity", "method": {"name": "r²SCAN", "program": "The DFT code and BoltzTraP2 26.3.1", "known_error": "In our tests on 28 metals, its plasma frequencies missed the measured ones by 13% in the median and were mostly too high, most of all in the magnets Fe and FeSn, at 1.7 and 2.6 times the measured."}, "notes": ["BoltzTraP2 interpolated the bands from 273 irreducible k-points. The sums over the Fermi surface are at 300 K, without spin–orbit coupling. The plasma frequency is Drude's, unscreened. All electrons are taken to have one mean free path λ, which isn't calculated. Correlations that make electrons heavier are left out."], "values": {"plasma_frequency_eV": 4.78, "rms_fermi_velocity_1e5_m_per_s": 6.03, "resistivity_times_mean_free_path_1e-16_ohm_m2": 13.2, "lowest_plasma_frequency_eV": 3.74, "highest_plasma_frequency_eV": 5.23, "resistivity_times_mean_free_path_along_best_axis_1e-16_ohm_m2": 10.8, "resistivity_times_mean_free_path_along_worst_axis_1e-16_ohm_m2": 23.6}, "structure": {"cell": {"a": 4.497, "c": 3.41}, "sites": [["Sc", "2e", 0, 0.5, 0.5], ["Ru", "1a", 0, 0, 0], ["Ge", "1c", 0.5, 0.5, 0]], "relaxed_in": "r²SCAN", "starting_structure": "a calculated one from the Alexandria database"}, "ground_state": {"method": "r²SCAN", "program": "dft", "energy_above_hull_meV_per_atom": 110, "magnetic_order": "none"}, "notes_on_the_results": {"notes": ["The plasma frequency is 5.23 eV in the ab plane and 3.74 along c, with a root mean square of 4.78. On their own k-mesh, these sums have 0.42 states per eV and atom at the Fermi level.", "The resistivity times λ is 10.8 × 10⁻¹⁶ Ω m² in the ab plane and 23.6 along c, with a harmonic mean of 13.2."]}, "run_times": {"this_property": ["r²SCAN single point with band energies, 3 runs (4 atoms, 576 k-points): from 11 s (bands at 112 k-points) to 16 s (bands at 320 k-points) on 4 vCPUs (Intel Xeon), summing to 40 s.", "BoltzTraP2, band interpolation and Boltzmann transport, 2 runs (4 atoms, 4 bands): 4 s (112 irreducible k-points) and 6 s (273 irreducible k-points) on 4 vCPUs (AMD EPYC).", "Together these used 3.3 vCPU-minutes."]}}